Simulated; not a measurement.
{"formula": "C6H6ONBr", "space_group": "P2_1", "property": "spin–orbit splittings at the band edges", "method": {"name": "r²SCAN with spin–orbit coupling", "program": "dft", "known_error": "In our tests on 11 semiconductors with no atom heavier than tellurium, r²SCAN's split-off energies were typically 5% under the measured ones (in Carrier and Wei, arXiv:cond-mat/0403409), while its gaps are usually too narrow, and its spin splittings have had only one test against measurement (Sakano et al., arXiv:1205.3005)."}, "notes": ["The bands, and so the gap, were made self-consistent with spin–orbit coupling, with no atom moved.", "Coordinates of k are in the reciprocal axes of the conventional cell.", "The remaining notes are on the crystal's structure and ground state.", "In a crystal of molecules, the gap in r²SCAN+rVV10 was typically 35 to 45% narrower than by G₀W₀ in our tests."], "values": {"r²SCAN_gap_without_the_coupling_eV": 3.84, "r²SCAN_gap_with_the_coupling_eV": 3.83, "valence_top_at": "near k = (0.08, 0, −0.5)", "conduction_bottom_at": "near k = (0.5, 0.25, −0.5)", "valence_spin_splitting_meV": 13, "valence_spin_splitting_coefficient_α_eV_Å": 0.09, "conduction_spin_splitting_meV": 1}, "structure": {"cell": {"a": 3.865, "b": 8.901, "c": 9.002, "beta": 90.59}, "sites": [["C", "2a", 0.0235, 0, 0.3482], ["C", "2a", 0.0566, 0.6372, 0.8787], ["C", "2a", 0.1028, 0.5067, 0.7962], ["C", "2a", 0.1839, 0.6509, 0.0367], ["C", "2a", 0.1884, 0.1258, 0.4054], ["C", "2a", 0.2266, 0.2521, 0.3172], ["H", "2a", 0.0062, 0.3994, 0.5856], ["H", "2a", 0.0424, 0.1646, 0.892], ["H", "2a", 0.2393, 0.4123, 0.8448], ["H", "2a", 0.3375, 0.7541, 0.0454], ["H", "2a", 0.359, 0.3515, 0.3582], ["H", "2a", 0.2483, 0.4412, 0.1052], ["O", "2a", 0.3922, 0.5303, 0.0845], ["N", "2a", 0.1066, 0.2574, 0.1778], ["Br", "2a", 0.3631, 0.1228, 0.603]], "relaxed_in": "r²SCAN+rVV10", "starting_structure": "a measured one from the Crystallography Open Database"}, "ground_state": {"method": "r²SCAN+rVV10", "program": "dft", "energy_above_hull_meV_per_atom": 318, "magnetic_order": "none"}, "notes_on_the_results": {"notes": ["Without the coupling, neither edge is a threefold level that lies clear of the other bands, so no split-off energy is given.", "Spins at the valence edge: the band's two branches lie 13 meV apart. The edge lies 0.135 Å⁻¹ from the zone-boundary point k = (0, 0, 0.5), where time reversal makes them meet, and 3.7 meV higher than the band there. Near that point they part by 2αk, with a linear coefficient α of 0.09 eV Å along [3 0 2] and next to nothing across it. The spins keep mostly to one axis, roughly along [1 0 1]. Their component along it makes up 98% of their squared length, with each direction of k weighted by its splitting squared. Rashba's pattern makes up 1% of the spins' squared length, with the same weights.", "Spins at the conduction edge: the band's two branches lie within 1 meV of each other. The edge lies 0.176 Å⁻¹ from the zone-boundary point k = (0.5, 0, −0.5), where time reversal makes them meet, and 6.6 meV lower than the band there. That is more than the splitting, so the edge has been moved by something else, and no linear coefficient describes it.", "The remaining notes are on the crystal's structure and ground state.", "Its volume ends 7% smaller than in the measured structure from which it began. The calculation leaves out thermal and zero-point expansion.", "Another structure of this formula, in space group Pbca, made of separate C₆H₆ONBr molecules whose atoms are bonded differently, lies 35 meV per atom below the crystal."]}, "run_times": {"this_property": ["r²SCAN single point (30 atoms, 32 k-points): 14 s on 4 vCPUs (AMD EPYC).", "r²SCAN single point (30 atoms, 120 k-points): 12 s on 16 vCPUs (AMD EPYC).", "r²SCAN single point with band energies, 3 runs (30 atoms, 32 k-points): from 10 s (bands at 15 k-points) to 14 s (bands at 86 k-points) on 16 vCPUs (AMD EPYC), summing to 36 s.", "r²SCAN+SOC single point with band energies (30 atoms, 32 k-points, with a search for the band edges over many further k-points): 47 s on 16 vCPUs (AMD EPYC).", "Together these used 26 vCPU-minutes."]}}